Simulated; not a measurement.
{"formula": "HfTi2Zn", "space_group": "P4/mmm", "property": "Bader charges", "method": {"name": "r²SCAN, with Bader's analysis of the density", "program": "our DFT code", "known_error": "In our tests on over 100 crystals, our DFT code's and VASP's mean charges of an element differed by 0.01 e in the median, and by about 0.3 e at most, in perchlorates, where our DFT code's match a calculation with all the electrons."}, "notes": ["A Bader charge is not an oxidation state: in a salt it's usually smaller, and in an alloy it also counts how the atoms share the space.", "Our own script averages the atoms' charges, and gives any maximum of the density on a bond between two like atoms of a non-metal or metalloid to those atoms.", "Electrons between the atoms, as in an electride, count as an atom's unless the density has a maximum there.", "The values leave out spin–orbit coupling.", "The remaining notes are on the crystal's structure and ground state.", "r²SCAN can give a metal moments that are too large, or that the real one lacks, and can choose the wrong order."], "values": {"mean_charges_e": {"Hf": 0.31, "Ti": 0.57, "Zn": -1.46}, "mean_basin_volumes_Å3": {"Hf": 19.6, "Ti": 14.4, "Zn": 21.5}}, "structure": {"cell": {"a": 4.105, "c": 4.154}, "sites": [["Hf", "1a", 0, 0, 0], ["Ti", "2e", 0, 0.5, 0.5], ["Zn", "1c", 0.5, 0.5, 0]], "relaxed_in": "r²SCAN", "starting_structure": "a calculated one from the Alexandria database"}, "ground_state": {"method": "r²SCAN", "program": "our DFT code", "energy_above_hull_meV_per_atom": 56, "magnetic_order": "antiferromagnetic"}, "run_times": {"this_property": ["Our DFT code, r²SCAN single point with Bader charges (8 atoms, 1,568 k-points, spin-polarised): 19 s on 16 vCPUs (AMD EPYC)."]}}